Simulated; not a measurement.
{"formula": "Ti10Ga6C", "space_group": "P-31m", "property": "relaxed structure and formation energy", "method": {"name": "r²SCAN", "program": "dft", "known_error": "On alloys and other crystals with few anions or none in our tests, it missed measured formation enthalpies by 0.05 eV per atom and volumes by 1.5% on average. Its competing phases and elements may have used one too. Put on one zero, their energies agreed within 0.13 meV per atom in nine of ten, but about one magnetic run in fifty ended in another state."}, "notes": ["A learned potential took the relaxation's first steps, and DFT finished it. No distortion of lower symmetry was looked for, except any that an order of spins or orbitals brings, so the crystal may be unstable against one.", "The hull is built from a list of measured and predicted phases of these elements, in the same method. Most of those were relaxed by a learned potential and then loosely by DFT, which in a few left the potential's cell as it was.", "In our tests the cohesive energies of 22 transition metals missed by 0.4 eV per atom on average, and a compound carries its elements' errors in proportion.", "The states at the Fermi level are averaged over about 0.1 eV.", "A label such as Ti1 counts that element's sites, in the structure's order.", "The formation energy is relative to ω-Ti (lower in r²SCAN than its usual form), α-Ga and graphite.", "Our list of phases has no other structure of this formula, so none was compared.", "r²SCAN can give a metal moments that are too large, or that the real one lacks, and can choose the wrong order."], "values": {"formation_energy_eV_per_atom": -0.591, "energy_above_hull_meV_per_atom": 0, "cohesive_energy_eV_per_atom": 4.8, "band_gap_eV": 0.0, "states_at_fermi_level_per_eV_per_atom": 0.7, "unenhanced_sommerfeld_coefficient_mJ_per_K2_per_mol_of_atoms": 1.66, "density_g_per_cm3": 5.71, "volume_Å3_per_atom": 15.55, "magnetic_order": "antiferromagnetic", "kind_of_order_is_decided_in_this_method": true, "net_moment_μB_per_formula_unit": 0.0, "dimensions_of_bonding": 3, "is_polar": false, "nearest_neighbours_Å": {"Ti–C": 2.16, "Ti–Ga": 2.63, "Ti–Ti": 2.66}, "neighbours": {"Ti1": "8 Ti (2 at 2.66 and 6 at 3.25 Å) and 6 Ga at 2.69 Å", "Ti2": "8 Ti (2 at 2.66 and 6 at 3.30 Å) and 6 Ga at 2.66 Å", "Ti3": "1 C at 2.16 Å, 5 Ga at 2.63 to 2.98 Å and 10 Ti at 3.03 to 3.30 Å", "Ga": "9 Ti at 2.63 to 2.98 Å and 2 Ga at 3.02 and 3.11 Å", "C": "6 Ti at 2.16 Å [CTi₆ octahedron]"}, "lowest_mixture_of_other_formulas": [{"formula": "Ti5Ga3", "space_group": "I4/mcm", "share_of_atoms": 0.706, "formation_energy_eV_per_atom": -0.507, "structure_is_from": "the Materials Project"}, {"formula": "Ti2GaC", "space_group": "P6_3/mmc", "share_of_atoms": 0.235, "formation_energy_eV_per_atom": -0.852, "structure_is_from": "the Materials Project"}, {"formula": "TiGa", "space_group": "P4/mmm", "share_of_atoms": 0.059, "formation_energy_eV_per_atom": -0.527, "structure_is_from": "the Materials Project"}], "energy_above_that_mixture_meV_per_atom": -2}, "structure": {"cell": {"a": 7.579, "c": 5.313}, "sites": [["Ti", "2c", "1/3", "2/3", 0], ["Ti", "2d", "1/3", "2/3", 0.5], ["Ti", "6k", 0.2311, 0, 0.2378], ["Ga", "6k", 0.399, 0, 0.7448], ["C", "1a", 0, 0, 0]], "relaxed_in": "r²SCAN", "before_relaxation": {"source": "a guess, made by putting other elements into another crystal's structure, and relaxing or resizing it with learned potentials", "space_group": "P-31m", "cell": {"a": 7.599, "c": 5.26}, "sites": [["Ti", "2c", "1/3", "2/3", 0], ["Ti", "2d", "1/3", "2/3", 0.5], ["Ti", "6k", 0.2314, 0, 0.2394], ["Ga", "6k", 0.3988, 0, 0.7421], ["C", "1a", 0, 0, 0]]}}, "notes_on_the_results": {"notes": ["The relaxed crystal is itself among the listed phases, one built by analogy with a form of V₁₀Ga₆C."]}, "run_times": {"relaxation_and_ground_state": ["The learned potential PET-MAD, first guess at the structure, which DFT may not use (17 atoms): 14 s on 4 vCPUs (Intel Xeon).", "r²SCAN single point, 2 runs (17 atoms): 15 s (175 k-points, light settings) and 24 s (45 k-points, spin-polarised) on 4 vCPUs (AMD EPYC).", "r²SCAN single point, 18 runs (spin-polarised): from 7 s (17 atoms, 192 k-points, light settings) to 2.1 min (34 atoms, 96 k-points, light settings) on 16 vCPUs (AMD EPYC), summing to 15 min.", "r²SCAN relaxation, 3 runs (spin-polarised): from 21 s (17 atoms, 175 k-points, 5 steps) to 94 s (34 atoms, 75 k-points, 5 steps) on 16 vCPUs (AMD EPYC), summing to 2.9 min.", "r²SCAN single point, 6 runs (spin-polarised, light settings): from 29 s (17 atoms, 175 k-points) to 4.5 min (34 atoms, 96 k-points) on 16 vCPUs (AMD EPYC), summing to 9.5 min.", "r²SCAN single point with band energies (17 atoms, 384 k-points, bands at 120 k-points, spin-polarised): 69 s on 16 vCPUs (AMD EPYC).", "Together these used 7.8 vCPU-hours."]}}